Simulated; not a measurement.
{"material": "Zr₅Ge₃ on InGaP₂(110)", "family": "metallic compounds on III–V and II–VI semiconductors", "design": {"semiconductor": "InGaP2", "face": "(110)", "contact": "Zr5Ge3"}, "name": "Zr₅Ge₃ on InGaP₂(110)", "semiconductor": "InGaP2", "semiconductor_face": "(110)", "contact": "Zr5Ge3", "contact_structure": "Mn₅Si₃ type", "contact_space_group": "P6_3/mcm", "spin": "none, so any magnetic order is left out", "terminating_element": null, "segregated_element": null, "method": "Periodic cells of alternating semiconductor and contact, each with two interfaces and its own orientation of the contact, which takes the strain. The learned potential PET-MAD chose each cell's endings and arrangement. Our DFT code then relaxed all but the semiconductor's middle in r²SCAN (PAW, 480 eV). A barrier joins r²SCAN's Fermi level to the bulk's HSE06 band edges through the electrostatic potential in that middle, with spin–orbit coupling in the valence edge. It and the interface energy are means of the cell's two interfaces. The interface energy is against the bulk semiconductor and the strained contact, whose strain energy is the learned potential's, at the chemical potentials given, which are in the middle of any range that is left free, and against the pure element for any added atoms. That with no reservoir has each cell at the potentials that favour it least, of those that the two crystals allow with the difference between the two mixed elements held as given. A relaxation has settled once its forces are under 0.12 eV/Å and the next step promises under 0.03 eV, or once they are under 0.35 eV/Å and two steps have gained under 0.03 eV.", "check_against_measurements": {"summary": "This method failed its comparison with measurements on such contacts. Against 47 published barriers of cleanly laid contacts on III–V crystals, nearly all pure metals and two on an antimony-covered face, it was 0.30 eV off (root mean square), and 0.19 eV too low on average. The difference between two contacts on one crystal was 0.22 eV off, which is worse than the 0.17 eV of predicting none, though the difference between two semiconductors under one metal did beat that. These compounds, the ordered alloys and interface energies are unchecked. So these values are this method's, and aren't known to be a real contact's.", "properties": {}}, "notes": ["every interface is clean and at 0 K; the search lets the outer 3 to 4 Å of each crystal mix, which for a reactive metal can take up most or all of the contact, as that may be only 11 Å thick", "the search is short and can miss the lowest arrangement, and the barriers have no image lowering or band bending", "the k-mesh is shifted to leave out the zone's centre, so states at a band's very edge aren't sampled; a negative barrier means that the Fermi level lies in the band, and its size is rough", "VASP supplied the band edges' small steps from the k-mesh to the true extrema, and the spin–orbit shift", "the two mixed elements' chemical potentials differ as the energies of formation of InP and GaP do, or as nearly as the contact allows", "InGaP₂ is an ordered crystal, which stands for the alloy with equal parts"], "caution": "Some of these results are doubtful; see the notes after them.", "electron_barrier_eV": 0.87, "hole_barrier_eV": 0.86, "hse06_band_gap_eV": 1.73, "interface_energy_J_per_m2": -0.1, "interface_energy_with_no_reservoir_J_per_m2": 1.03, "values_are": "means over the cells", "cells_without_a_result": 0, "barrier_standard_error_eV": 0.14, "barrier_standard_error_is": "from the 0.14 eV by which such a contact's cells usually scatter", "chemical_potentials_against_the_elements_eV": {"In": -0.35, "Ga": -0.64, "P": -0.35, "Zr": -0.71, "Ge": -1.18}, "cells": [{"contact_face": "(10-10)", "contact_strains_percent": [1.8, -1.0], "area_angstrom2": 45.7, "formula": "Ga13Ge8In14P30Zr21", "electron_barrier_eV": 0.87, "hole_barrier_eV": 0.86, "interface_energy_J_per_m2": -0.1, "rough_electron_barriers_at_the_semiconductors_upper_and_lower_faces_from_the_field_in_its_middle_eV": [1.0, 0.75], "k_mesh": [6, 4, 1], "largest_force_eV_per_angstrom": 0.143, "relaxation_settled": true, "thickest_mixed_layer_angstrom": 1.9, "contact_atoms": 29, "contact_atoms_over_3.6_angstrom_from_the_semiconductors": 16, "structure_from_the_learned_potential": {"lattice_angstrom": [[0.0, 5.714, 0.0], [-8.004, 0.0, 0.0], [3.042, 0.1, 41.289]], "species": ["Zr", "Ge", "Ge", "Zr", "Zr", "Zr", "Zr", "Zr", "P", "In", "P", "P", "In", "P", "P", "Ga", "Ga", "In", "In", "P", "P", "Ga", "P", "Ga", "P", "P", "In", "P", "In", "Ga", "P", "Ga", "P", "P", "In", "P", "In", "Ga", "P", "Ga", "P", "P", "In", "P", "In", "Ga", "P", "Ga", "P", "P", "P", "In", "In", "Ga", "Ga", "P", "P", "In", "P", "In", "Ga", "Zr", "P", "P", "P", "Zr", "Zr", "P", "Zr", "Zr", "Ge", "Ge", "Zr", "Zr", "Zr", "Zr", "Zr", "Zr", "Ge", "Ge", "Ge", "Ge", "Zr", "Zr", "Zr", "Zr"], "cartesian_positions_angstrom": [[-5.219, 4.823, -16.254], [-6.316, 1.978, -16.099], [-0.101, 4.838, -16.035], [-1.225, 1.968, -15.94], [-4.182, 1.97, -14.32], [-2.181, 4.804, -14.246], [-7.014, 0.554, -13.768], [-7.034, 3.431, -13.755], [-4.72, 4.966, -13.757], [-1.556, 1.897, -12.826], [-0.573, 4.726, -12.164], [-5.703, 2.126, -12.003], [-3.656, 3.716, -11.638], [-2.065, 1.428, -10.129], [-5.967, 1.108, -10.08], [-0.163, 5.708, -10.034], [-3.894, 5.613, -9.863], [-6.0, 2.81, -8.078], [-1.971, 2.85, -8.017], [-7.986, 4.41, -8.04], [-3.992, 4.368, -7.895], [-4.002, 0.0, -6.003], [-6.003, 1.308, -6.003], [0.0, 0.0, -6.003], [-2.001, 1.308, -6.003], [-4.002, 4.406, -4.002], [-6.003, 2.857, -4.002], [0.0, 4.406, -4.002], [-2.001, 2.857, -4.002], [-4.002, 0.0, -2.001], [-6.003, 1.308, -2.001], [0.0, 0.0, -2.001], [-2.001, 1.308, -2.001], [-4.002, 4.406, 0.0], [-6.003, 2.857, 0.0], [0.0, 4.406, 0.0], [-2.001, 2.857, 0.0], [-4.002, 0.0, 2.001], [-6.003, 1.308, 2.001], [0.0, 0.0, 2.001], [-2.001, 1.308, 2.001], [-4.002, 4.406, 4.002], [-6.003, 2.857, 4.002], [0.0, 4.406, 4.002], [-2.001, 2.857, 4.002], [-4.002, 0.0, 6.003], [-6.003, 1.308, 6.003], [0.0, 0.0, 6.003], [-2.001, 1.308, 6.003], [-0.007, 4.361, 7.928], [-4.002, 4.404, 7.997], [-6.008, 2.845, 7.994], [-1.998, 2.804, 8.103], [-7.926, 5.602, 9.913], [-4.056, 5.86, 9.884], [-6.102, 1.429, 10.088], [-1.906, 1.194, 10.173], [-6.925, 3.518, 11.609], [-4.488, 4.541, 11.753], [-1.95, 1.554, 12.802], [-4.635, 0.617, 13.382], [-4.119, 3.386, 13.882], [-6.585, 2.024, 14.016], [-1.836, 4.931, 14.159], [-5.719, 4.865, 15.646], [-0.192, 0.644, 15.66], [-0.188, 3.499, 15.69], [-2.657, 2.171, 15.818], [-5.224, 1.997, 16.432], [-3.175, 5.045, 16.442], [-7.334, 2.058, 18.132], [-1.019, 4.95, 18.137], [-6.202, 4.925, 18.22], [-2.136, 2.082, 18.284], [-3.154, 4.929, 19.931], [-5.215, 2.071, 19.956], [-0.157, 3.5, 20.502], [-0.154, 0.65, 20.515], [-2.639, 2.076, 20.947], [-5.72, 4.927, 20.916], [-1.726, 4.93, 22.391], [-6.629, 2.08, 22.53], [-4.195, 0.644, 22.88], [-4.192, 3.506, 22.883], [-7.168, 4.932, 23.441], [-1.198, 2.073, 23.411]]}, "structure_relaxed_in_r2scan": {"lattice_angstrom": [[0.0, 5.714, 0.0], [-8.004, 0.0, 0.0], [3.02, 0.09, 41.269]], "species": ["Zr", "Ge", "Ge", "Zr", "Zr", "Zr", "Zr", "Zr", "P", "In", "P", "P", "In", "P", "P", "Ga", "Ga", "In", "In", "P", "P", "Ga", "P", "Ga", "P", "P", "In", "P", "In", "Ga", "P", "Ga", "P", "P", "In", "P", "In", "Ga", "P", "Ga", "P", "P", "In", "P", "In", "Ga", "P", "Ga", "P", "P", "P", "In", "In", "Ga", "Ga", "P", "P", "In", "P", "In", "Ga", "Zr", "P", "P", "P", "Zr", "Zr", "P", "Zr", "Zr", "Ge", "Ge", "Zr", "Zr", "Zr", "Zr", "Zr", "Zr", "Ge", "Ge", "Ge", "Ge", "Zr", "Zr", "Zr", "Zr"], "cartesian_positions_angstrom": [[-5.178, 4.822, -16.232], [-6.298, 1.979, -16.104], [-0.096, 4.821, -16.054], [-1.234, 1.925, -15.999], [-4.207, 1.912, -14.223], [-2.21, 4.754, -14.295], [-7.03, 0.526, -13.809], [-7.029, 3.413, -13.78], [-4.753, 4.939, -13.738], [-1.514, 1.837, -12.88], [-0.607, 4.782, -12.199], [-5.727, 2.13, -11.998], [-3.56, 3.667, -11.602], [-2.077, 1.457, -10.137], [-5.973, 1.116, -10.08], [-0.171, 5.721, -10.041], [-3.895, 5.612, -9.877], [-6.012, 2.809, -8.085], [-1.987, 2.853, -8.014], [-7.999, 4.415, -8.042], [-4.005, 4.364, -7.897], [-4.002, 0.0, -6.003], [-6.003, 1.308, -6.003], [0.0, 0.0, -6.003], [-2.001, 1.308, -6.003], [-4.002, 4.406, -4.002], [-6.003, 2.857, -4.002], [0.0, 4.406, -4.002], [-2.001, 2.857, -4.002], [-4.002, 0.0, -2.001], [-6.003, 1.308, -2.001], [0.0, 0.0, -2.001], [-2.001, 1.308, -2.001], [-4.002, 4.406, 0.0], [-6.003, 2.857, 0.0], [0.0, 4.406, 0.0], [-2.001, 2.857, 0.0], [-4.002, 0.0, 2.001], [-6.003, 1.308, 2.001], [0.0, 0.0, 2.001], [-2.001, 1.308, 2.001], [-4.002, 4.406, 4.002], [-6.003, 2.857, 4.002], [0.0, 4.406, 4.002], [-2.001, 2.857, 4.002], [-4.002, 0.0, 6.003], [-6.003, 1.308, 6.003], [0.0, 0.0, 6.003], [-2.001, 1.308, 6.003], [-0.02, 4.374, 7.921], [-4.012, 4.41, 8.011], [-6.028, 2.856, 7.988], [-2.003, 2.813, 8.109], [-7.94, 5.594, 9.937], [-4.076, 5.87, 9.904], [-6.117, 1.448, 10.074], [-1.923, 1.2, 10.158], [-6.91, 3.551, 11.57], [-4.555, 4.639, 11.845], [-2.064, 1.499, 12.771], [-4.788, 0.682, 13.486], [-4.009, 3.416, 13.955], [-6.741, 2.041, 13.908], [-1.776, 4.883, 14.16], [-5.65, 4.849, 15.651], [-0.154, 0.617, 15.656], [-0.139, 3.479, 15.747], [-2.627, 2.133, 15.81], [-5.17, 1.922, 16.384], [-3.122, 5.035, 16.452], [-7.309, 2.03, 18.124], [-0.962, 4.939, 18.135], [-6.148, 4.929, 18.195], [-2.118, 2.031, 18.252], [-3.135, 4.918, 19.899], [-5.162, 2.062, 19.908], [-0.117, 3.486, 20.499], [-0.123, 0.633, 20.51], [-2.597, 2.071, 20.936], [-5.693, 4.92, 20.902], [-1.716, 4.925, 22.371], [-6.59, 2.064, 22.489], [-4.165, 0.628, 22.876], [-4.162, 3.491, 22.863], [-7.164, 4.913, 23.421], [-1.177, 2.077, 23.397]]}}], "notes_on_the_results": {"notes": ["in cell 1 the two interfaces together are rich in the semiconductor's anions, as the search could choose among a face's endings and add atoms; a real contact with fewer to draw on could have another barrier", "in its cell the two crystals have mixed, so the interface isn't abrupt: the barrier there is that of the mixed layer found, and not of the contact's own crystal and face, and the interface energy includes the heat of that reaction, as far as this thin cell and short search let it go", "the search could add or remove atoms at the chemical potentials given, as if from a reservoir, and the interface energy includes what that gained; had the two crystals been their only source, with pure elements left over or the alloy's proportions shifted, the same cells would give 1.03 J/m², or less if those elements reacted in turn"]}, "run_times": ["structure search with the learned potential PET-MAD (86 atoms): 610 s on 16 vCPUs (AMD EPYC).", "r²SCAN relaxation in our DFT code (86 atoms): 138 s on 16 vCPUs (AMD EPYC).", "r²SCAN single point in our DFT code (86 atoms): 509 s on 16 vCPUs (Intel Xeon)."]}